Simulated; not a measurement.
{"formula": "Zn2InGa2", "space_group": "P4/mbm", "property": "Bader charges", "method": {"name": "r²SCAN, with Bader's analysis of the density", "program": "our DFT code", "known_error": "In our tests on over 100 crystals, our DFT code's and VASP's mean charges of an element differed by 0.01 e in the median, and by about 0.3 e at most, in perchlorates, where our DFT code's match a calculation with all the electrons."}, "notes": ["A Bader charge is not an oxidation state: in a salt it's usually smaller, and in an alloy it also counts how the atoms share the space.", "Our own script averages the atoms' charges, and gives any maximum of the density on a bond between two like atoms of a non-metal or metalloid to those atoms.", "Electrons between the atoms, as in an electride, count as an atom's unless the density has a maximum there."], "caution": "The crystal's structure or ground state is in some doubt; see the notes after the results.", "values": {"mean_charges_e": {"Zn": -0.01, "In": 0.16, "Ga": -0.07}, "mean_basin_volumes_Å3": {"Zn": 16.1, "In": 22.7, "Ga": 18.6}}, "structure": {"cell": {"a": 7.762, "c": 3.06}, "sites": [["Zn", "4g", 0.1212, 0.6212, 0], ["In", "2a", 0, 0, 0], ["Ga", "4h", 0.3236, 0.8236, 0.5]], "relaxed_in": "r²SCAN", "starting_structure": "a calculated one from the Alexandria database"}, "ground_state": {"method": "r²SCAN", "program": "our DFT code", "energy_above_hull_meV_per_atom": 134, "magnetic_order": "none"}, "notes_on_the_results": {"notes": ["The remaining notes are on the crystal's structure and ground state.", "Started from a learned potential's guess instead, DFT relaxes the crystal into another form, with space group P4/mbm and 18.60 Å³ per atom, which is 6 meV per atom lower, and which the energy above the hull doesn't count."]}, "run_times": {"this_property": ["Our DFT code, r²SCAN single point with Bader charges (10 atoms, 500 k-points): 40 s on 4 vCPUs (Intel Xeon)."]}}